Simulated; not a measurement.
{"formula": "Co4RhPd", "space_group": "F-43m", "property": "orbital make-up of the electronic states", "method": {"name": "r²SCAN, with Löwdin's projections of the states", "program": "our DFT code", "known_error": "In our tests on 61 crystals, our DFT code and VASP agreed within 0.05 eV on a centre and 1 point on a share nine times in ten, but another choice of orbitals often changes a share by 10 to 60% of itself, and typically moves a centre by 0.1 eV, or by 0.3 for an early metal's d and 0.7 for a metal's p."}, "notes": ["Our DFT code projects the states on free atoms' orbitals, made orthogonal by Löwdin's method, and our own script averages over energy, so counts and shares are approximate.", "A shell's centre is the mean energy of the middle 80% of its filled states, over all its element's atoms, and its marks are the means around their 10% and 90% points. Its count includes its share of the bonds, so a formally empty shell has one too.", "Energies are from the Fermi level, and states are counted down to −12 eV. A shell may have gaps between its marks, so its centre is a mean and needn't be a level. Weight in a distant band can pull a mark far out, and the centre too.", "Densities of states are of both spins, and are converged to about 5%, except beside narrow peaks and in dips. Those at the Fermi level are averaged over about 0.1 eV, so beside a steep edge they take in its tail.", "The rest of the states lies in shells that aren't named, such as most elements' outer s, or in no orbital, as between the atoms. Most metals' empty p shells aren't projected on, so their neighbours' counts and shares take in part of that weight.", "The remaining notes are on the crystal's structure and ground state.", "r²SCAN puts the magnetic metals Cr, Fe and Co too low in energy beside many of their compounds, so one that has been made can seem unstable, most of all where that element is among its competing phases.", "r²SCAN can give a metal moments that are too large, or that the real one lacks, and can choose the wrong order."], "caution": "The crystal's structure or ground state is in some doubt; see the notes after the results.", "values": {"filled_shells": {"Co 3d": {"electrons_per_atom": 7.7, "centre_eV": -3.27, "lower_mark_eV": -5.4, "upper_mark_eV": -1.2}, "Rh 4d": {"electrons_per_atom": 8.4, "centre_eV": -2.73, "lower_mark_eV": -5.2, "upper_mark_eV": -1.1}, "Pd 4d": {"electrons_per_atom": 9.3, "centre_eV": -3.41, "lower_mark_eV": -5.4, "upper_mark_eV": -1.4}}, "states_at_the_fermi_level_per_eV_per_atom": 0.91, "mean_states_per_eV_per_atom_in_ranges_from_the_fermi_level": {"−1.5 to 0 eV": 0.92, "−0.3 to 0 eV": 0.72, "0 to 0.3 eV": 0.95, "0 to 1.5 eV": 1.14}, "shares_at_the_fermi_level_percent": {"Co 3d": 66, "Rh 4d": 14, "Pd 4d": 9, "the rest": 11}, "states_at_the_fermi_level_per_eV_per_atom_of_its_element": {"Co 3d": 0.9, "Rh 4d": 0.76, "Pd 4d": 0.48}}, "structure": {"cell": {"a": 6.642}, "sites": [["Co", "16e", 0.6253, 0.6253, 0.6253], ["Rh", "4a", 0, 0, 0], ["Pd", "4c", 0.25, 0.25, 0.25]], "relaxed_in": "r²SCAN", "starting_structure": "a calculated one from the Alexandria database"}, "ground_state": {"method": "r²SCAN", "program": "our DFT code", "energy_above_hull_meV_per_atom": 13, "magnetic_order": "ferromagnetic"}, "notes_on_the_results": {"notes": ["Within 1.5 eV of the Fermi level the density of states, per eV and atom and averaged over about 0.1 eV, is highest (2.61) at −1.40 eV. It stays above half of that from −1.88 to −1.23 eV, which reaches beyond those 1.5 eV. Within 1.5 eV of the Fermi level it is lowest (0.29) at −0.70 eV.", "The remaining notes are on the crystal's structure and ground state.", "The ground state leaves out spin–orbit coupling, which is strong on Rh, and can change or remove the moments, and with them the order and any gap."]}, "run_times": {"this_property": ["Our DFT code, r²SCAN single point with density of states (6 atoms, 9×9×9 k-mesh, 17×17×17 k-mesh for the density of states, spin-polarised): 74 s on 4 vCPUs (AMD EPYC)."]}}